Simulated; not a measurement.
{"formula": "ZrCo2Ga3", "space_group": "P6/mmm", "property": "magnetic moments under pressure", "method": {"name": "r²SCAN, from cells of slightly less and more volume with the shape and atoms relaxed, at 0 K", "program": "dft", "known_error": "In our tests of r²SCAN on three strongly magnetic metals, the net moment's fall with pressure was within 12% of the measured one in two of them, but three times too small in YFe₂, and in 29 crystals whose d ln m/d ln V was 1 or more, another meta-GGA found no magnetic order in half, and typically differed by a factor of two in the rest."}, "notes": ["The remaining notes are on the crystal's structure and ground state.", "r²SCAN puts the magnetic metals Cr, Fe and Co too low in energy beside many of their compounds, so one that has been made can seem unstable, most of all where that element is among its competing phases."], "caution": "The crystal's structure or ground state is in some doubt; see the notes after the results.", "structure": {"cell": {"a": 5.027, "c": 3.918}, "sites": [["Zr", "1a", 0, 0, 0], ["Co", "2c", "1/3", "2/3", 0], ["Ga", "3g", 0.5, 0, 0.5]], "relaxed_in": "r²SCAN", "starting_structure": "a calculated one from the Alexandria database"}, "values": {"log_moment_slope_with_log_volume": 6.42, "hydrostatic_bulk_modulus_GPa": 149}, "ground_state": {"method": "r²SCAN", "program": "dft", "energy_above_hull_meV_per_atom": 76, "magnetic_order": "antiferromagnetic"}, "notes_on_the_results": {"notes": ["With 2% less and more volume (steps of 0.02 in ln V), and the shape and atoms relaxed, in the same magnetic order, the pressure changes by +3.13 and −2.84 GPa, which is a bulk modulus of 149 GPa. Each 1% of volume changes a by 0.37% and c by 0.27%.", "The integral of the spin density's size, which is 0.31 μB per atom, changes by −13.41% when squeezed and by +12.28% when stretched, so d ln m/d ln V is 6.42.", "The remaining notes are on the crystal's structure and ground state.", "DFT often gives a metal weak moments that the real one lacks, so this one's may not be real."]}, "run_times": {"this_property": ["r²SCAN relaxation in a fixed cell, 6 runs (12 atoms, 600 k-points, spin-polarised): from 18 s (2 steps) to 53 s (3 steps) on 16 vCPUs (Intel Xeon), summing to 3.8 min."]}}